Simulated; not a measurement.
{"material": "amorphous SiO₂/largely crystalline HfO₂ with an oxide layer of 50% Al and 50% Bi", "family": "dipole layers between amorphous silica and largely crystalline hafnia", "design": {"dopant": "Bi", "codopant": "Al", "share": 50}, "added_cations_1e14_per_cm2": {"Al": 3.63, "Bi": 3.63}, "method": "Learned potentials made this structure. NEP89 quenched the two films, and PET-MAD relaxed them, and then, with every mass set to 25 u, melted the middle of the stack at 5000 K, held it at 3200 K for 4.5 ps, cooled it to 1400 K in 9 ps and then to 100 K, and relaxed it. r²SCAN at 500 eV (PAW, Γ point, dipole correction) then relaxed it for up to 12 steps, towards 0.12 eV/Å. Atoms tagged 0 stayed where the potentials put them, and those tagged 2 moved as one body. The undoped stacks' and crystalline oxides' values were calculated beforehand in the DFT code, with the same PAW files. A threshold shift is the vacuum step of a blank, which is the same stack with a layer of HfO₂, less this stack's.", "check_against_measurements": "This method missed its check: for six elements, differences between mean shifts were 0.32 V off, where 0.25 was allowed and predicting no change gives 0.44. That supports a large change's direction, and not its size. The other quantities are unchecked. Measured with Al alone, in other stacks: +40 mV for each 10¹⁴/cm² (Suarez-Segovia et al., IEEE Electron Device Letters), and +0.12 V for 0.56 nm of its oxide (Zheng et al., IEEE Transactions on Electron Devices, 2022). No measured shift was compared for Bi.", "limits": "There is no silicon channel, gate metal or fixed charge, and the layer was put at the interface by hand. The potentials have no explicit long-range electrostatics. PET-MAD's energies favour large dipoles more than r²SCAN's do, so it probably exaggerates differences between layers. The slab's free faces can set its gap. The melt's height is fixed by an assumed volume for each oxide, which the added thickness mostly repeats.", "note": "This is one small glass. Its step scatters from glass to glass by 0.6 to 1.2 V, depending on the layer, so only the mean of many is a prediction. A state's shares are as the DFT code divides it among the atoms, and another division would give other shares.", "zero_of_the_shifts": "The blank only adds HfO₂ to HfO₂, which should shift nothing, yet its vacuum step lies 0.26 ± 0.05 V from that of the stack with no layer, for an unknown cause. So the zero of these shifts is unsure by about that much, and those from the blank were mostly more negative than the measured ones.", "threshold_shift_of_all_cells_V": {"mean": -0.333, "standard_error": 0.073, "cells": 126, "mean_from_the_stack_with_no_layer": -0.07}, "r2SCAN": {"vacuum_step_hafnia_less_silica_eV": -1.487, "slab_gap_eV": 3.83, "highest_filled_state_shares": {"O": 0.85, "Si": 0.02, "Hf": 0.01, "Bi": 0.11, "Al": 0.01}, "lowest_empty_state_shares": {"O": 0.44, "Si": 0.02, "Hf": 0.07, "Bi": 0.48, "Al": 0.0}, "threshold_shift_V": -0.014, "largest_force_left_eV_per_angstrom": 0.116, "dopants": {"Al": {"effective_coordination_number": 3.99, "oxygen_bond_angstrom": 1.779, "share_of_its_oxygens_on_Si": 0.31, "share_of_its_oxygens_on_Hf": 0.54}, "Bi": {"effective_coordination_number": 3.98, "oxygen_bond_angstrom": 2.239, "share_of_its_oxygens_on_Si": 0.43, "share_of_its_oxygens_on_Hf": 0.57}}, "Si_O_Si_bridges": 43, "oxygens_on_one_Si": 10, "O_O_bonds": 0}, "structure_from_the_learned_potentials": {"cell_angstrom": [10.5, 10.5, 29.0], "elements": "O Si O O O O Si O O O Si O O O Si O O Si O Si O Si O O O Si O Si Si O Si Si O O O O Si O O O O O Si O O O O O Si Si Si Si O O O O O O O O Si O O Si Si Si O O Si O Si O O Hf O Hf Hf Hf Hf O Hf O Hf Hf O O Hf O Hf O Hf O Hf O O Hf O O O Hf O Hf O O O O O O O O O O Hf O O O O O O O O O O O Hf Hf Hf O Hf O O Hf O O O O Hf O Hf O Hf O O O Bi O O O Bi Bi O O O Al O Al Al Bi Al O O O O O", "tags": "01010000100110100100010101110100001000111101111011010101101111101001001111221122122112121211222211111221222112212122211112221221111212111222212111111111111111111111", "positions_angstrom": [[2.121, 7.28, 5.249], [6.923, 9.535, 9.582], [10.264, 1.556, 7.984], [5.552, 2.793, 12.862], [2.691, 8.242, 7.738], [8.355, 8.876, 6.804], [4.831, 10.38, 6.133], [0.05, 10.174, 6.023], [10.225, 0.766, 13.733], [6.27, 8.581, 8.371], [0.687, 0.964, 6.76], [3.33, 8.961, 11.084], [1.515, 2.885, 9.924], [10.127, 7.461, 5.62], [1.844, 8.396, 11.339], [0.096, 8.623, 8.036], [5.405, 4.219, 6.399], [4.962, 5.304, 10.201], [1.073, 3.748, 7.589], [0.381, 2.865, 8.743], [3.674, 9.359, 5.554], [8.588, 1.592, 10.154], [3.021, 3.514, 5.726], [7.916, 8.527, 10.356], [0.8, 4.905, 5.265], [6.712, 3.364, 11.877], [7.403, 2.141, 11.105], [4.107, 2.058, 13.084], [0.868, 6.426, 5.833], [6.096, 4.29, 10.728], [1.425, 3.586, 6.014], [3.498, 0.993, 8.355], [4.831, 1.484, 5.659], [4.603, 10.494, 7.725], [7.823, 0.408, 9.26], [6.742, 6.724, 6.642], [9.913, 8.779, 6.574], [4.023, 2.496, 7.957], [3.456, 0.797, 9.932], [2.851, 8.959, 15.248], [0.915, 9.68, 11.74], [9.517, 6.878, 11.641], [6.857, 8.356, 6.885], [3.471, 4.662, 10.358], [4.656, 7.942, 13.496], [9.4, 2.952, 9.588], [7.101, 7.544, 12.674], [1.055, 6.288, 7.451], [5.616, 6.867, 12.724], [8.399, 7.996, 11.804], [1.317, 7.613, 8.341], [4.307, 8.345, 15.023], [0.813, 2.128, 5.61], [1.728, 7.331, 12.516], [2.126, 0.716, 7.503], [4.194, 0.579, 12.42], [2.93, 2.888, 12.276], [6.137, 9.443, 5.889], [9.658, 0.907, 11.162], [1.434, 7.576, 9.948], [4.189, 10.307, 11.008], [1.12, 4.722, 11.722], [7.821, 4.073, 12.857], [5.452, 5.758, 7.012], [10.097, 10.396, 12.357], [3.242, 7.932, 6.221], [4.287, 6.706, 6.405], [5.694, 9.975, 10.539], [4.372, 2.923, 6.414], [5.309, 5.519, 8.619], [2.285, 3.802, 11.064], [8.952, 9.282, 12.666], [2.792, 1.288, 18.43], [7.88, 5.777, 18.344], [2.579, 3.223, 21.73], [4.329, 4.638, 22.216], [4.451, 5.729, 17.419], [9.61, 3.012, 19.598], [4.328, 9.885, 22.229], [6.083, 5.75, 21.936], [6.248, 8.406, 19.581], [9.578, 3.22, 21.734], [0.828, 4.635, 22.216], [2.505, 8.193, 19.582], [6.26, 4.423, 17.77], [2.578, 0.498, 21.933], [9.644, 8.259, 19.64], [4.328, 8.511, 23.701], [9.969, 1.464, 15.657], [7.825, 3.262, 23.689], [0.893, 0.34, 18.418], [1.726, 3.78, 17.944], [9.58, 1.969, 23.318], [2.578, 8.471, 21.746], [4.325, 3.266, 23.687], [0.83, 9.883, 22.229], [9.607, 9.731, 18.296], [7.885, 1.94, 19.693], [0.833, 4.359, 20.144], [0.747, 5.625, 18.46], [0.81, 7.069, 19.94], [7.831, 4.635, 22.219], [0.828, 6.069, 23.747], [7.931, 7.174, 19.879], [4.329, 0.826, 23.746], [6.076, 3.225, 21.732], [6.076, 8.473, 21.746], [2.912, 6.405, 18.566], [7.713, 4.459, 20.018], [0.829, 0.825, 23.748], [0.832, 3.264, 23.687], [1.864, 8.952, 17.844], [2.579, 7.216, 23.325], [4.302, 3.814, 19.797], [7.834, 6.069, 23.749], [9.578, 0.492, 21.938], [6.081, 0.498, 21.935], [8.25, 5.943, 16.029], [0.717, 1.784, 19.908], [6.827, 9.252, 17.771], [0.952, 9.613, 20.119], [9.58, 5.748, 21.932], [9.577, 8.469, 21.744], [4.329, 6.07, 23.745], [6.181, 3.154, 19.359], [7.827, 9.883, 22.231], [6.079, 1.973, 23.316], [5.925, 6.768, 18.494], [2.427, 2.921, 19.581], [8.193, 0.358, 16.118], [8.802, 3.03, 15.053], [2.58, 1.974, 23.315], [9.725, 1.71, 17.813], [2.578, 5.75, 21.931], [3.592, 4.407, 16.248], [4.338, 9.098, 19.918], [7.936, 0.471, 18.272], [7.829, 0.824, 23.751], [9.58, 7.216, 23.325], [0.829, 8.511, 23.701], [6.081, 7.218, 23.327], [7.77, 9.765, 20.087], [7.824, 8.51, 23.703], [6.009, 1.56, 17.996], [6.963, 4.402, 14.937], [9.632, 6.928, 18.05], [0.918, 5.598, 16.387], [10.433, 8.062, 15.548], [4.299, 0.88, 16.536], [10.041, 3.465, 13.331], [5.084, 6.601, 11.19], [9.509, 4.455, 18.24], [5.383, 9.586, 15.425], [0.431, 6.215, 12.399], [0.919, 2.938, 15.244], [1.87, 4.077, 16.184], [10.024, 6.36, 15.558], [7.469, 8.926, 15.737], [1.318, 8.972, 16.083], [0.923, 0.208, 16.328], [4.645, 7.127, 16.055], [3.93, 1.915, 14.687], [10.259, 5.559, 13.937], [5.698, 5.558, 13.633]]}, "structure_after_r2SCAN": {"cell_angstrom": [10.5, 10.5, 29.0], "elements": "O Si O O O O Si O O O Si O O O Si O O Si O Si O Si O O O Si O Si Si O Si Si O O O O Si O O O O O Si O O O O O Si Si Si Si O O O O O O O O Si O O Si Si Si O O Si O Si O O Hf O Hf Hf Hf Hf O Hf O Hf Hf O O Hf O Hf O Hf O Hf O O Hf O O O Hf O Hf O O O O O O O O O O Hf O O O O O O O O O O O Hf Hf Hf O Hf O O Hf O O O O Hf O Hf O Hf O O O Bi O O O Bi Bi O O O Al O Al Al Bi Al O O O O O", "tags": "01010000100110100100010101110100001000111101111011010101101111101001001111221122122112121211222211111221222112212122211112221221111212111222212111111111111111111111", "positions_angstrom": [[2.121, 7.28, 5.249], [6.93, 9.541, 9.535], [10.264, 1.556, 7.984], [5.571, 2.604, 12.774], [2.691, 8.242, 7.738], [8.355, 8.876, 6.804], [4.831, 10.38, 6.133], [0.05, 10.174, 6.023], [10.243, 0.71, 13.439], [6.27, 8.581, 8.371], [0.687, 0.964, 6.76], [3.395, 8.828, 10.976], [1.52, 2.796, 9.903], [10.127, 7.461, 5.62], [1.91, 8.287, 11.286], [0.096, 8.623, 8.036], [5.405, 4.219, 6.399], [4.97, 5.133, 10.133], [1.073, 3.748, 7.589], [0.381, 2.865, 8.743], [3.674, 9.359, 5.554], [8.621, 1.51, 10.009], [3.021, 3.514, 5.726], [7.95, 8.528, 10.266], [0.8, 4.905, 5.265], [6.701, 3.167, 11.743], [7.493, 1.946, 11.081], [4.097, 1.925, 13.017], [0.868, 6.426, 5.833], [6.013, 3.98, 10.553], [1.425, 3.586, 6.014], [3.498, 0.993, 8.355], [4.831, 1.484, 5.659], [4.603, 10.494, 7.725], [7.784, 0.398, 9.094], [6.742, 6.724, 6.642], [9.913, 8.779, 6.574], [4.023, 2.496, 7.957], [3.454, 0.745, 9.924], [2.879, 8.847, 14.921], [1.012, 9.596, 11.627], [9.552, 6.793, 11.459], [6.857, 8.356, 6.885], [3.453, 4.588, 10.286], [4.651, 7.765, 13.226], [9.395, 2.952, 9.573], [7.164, 7.438, 12.566], [1.055, 6.288, 7.451], [5.697, 6.705, 12.593], [8.441, 7.906, 11.666], [1.317, 7.613, 8.341], [4.324, 8.194, 14.734], [0.813, 2.128, 5.61], [1.738, 7.248, 12.48], [2.126, 0.716, 7.503], [4.144, 0.433, 12.391], [2.963, 2.799, 12.21], [6.137, 9.443, 5.889], [9.73, 0.7, 10.856], [1.452, 7.47, 9.927], [4.196, 10.213, 10.956], [1.159, 4.66, 11.654], [7.767, 3.985, 12.662], [5.452, 5.758, 7.012], [10.142, 10.284, 12.124], [3.242, 7.932, 6.221], [4.287, 6.706, 6.405], [5.726, 9.972, 10.523], [4.372, 2.923, 6.414], [5.309, 5.519, 8.619], [2.307, 3.72, 11.021], [9.023, 9.171, 12.535], [2.819, 0.942, 18.119], [7.886, 5.441, 17.955], [2.59, 2.804, 21.325], [4.341, 4.218, 21.811], [4.445, 5.488, 17.033], [9.6, 2.674, 19.209], [4.34, 9.465, 21.824], [6.095, 5.33, 21.531], [6.265, 8.068, 19.172], [9.589, 2.8, 21.329], [0.84, 4.216, 21.811], [2.516, 7.868, 19.182], [6.241, 4.094, 17.417], [2.59, 0.078, 21.528], [9.656, 7.922, 19.219], [4.339, 8.091, 23.296], [9.986, 1.292, 15.358], [7.836, 2.843, 23.284], [0.886, 0.032, 18.069], [1.851, 3.494, 17.522], [9.591, 1.549, 22.913], [2.59, 8.052, 21.341], [4.337, 2.846, 23.282], [0.841, 9.464, 21.824], [9.621, 9.418, 17.894], [7.88, 1.585, 19.319], [0.853, 3.995, 19.736], [0.778, 5.292, 18.092], [0.816, 6.734, 19.543], [7.842, 4.216, 21.814], [0.84, 5.65, 23.342], [7.962, 6.828, 19.46], [4.341, 0.407, 23.341], [6.087, 2.806, 21.327], [6.088, 8.053, 21.341], [2.929, 6.092, 18.214], [7.739, 4.083, 19.625], [0.841, 0.406, 23.343], [0.843, 2.844, 23.282], [1.872, 8.659, 17.454], [2.591, 6.797, 22.92], [4.314, 3.486, 19.468], [7.846, 5.65, 23.344], [9.59, 0.073, 21.533], [6.092, 0.078, 21.53], [8.183, 5.68, 15.77], [0.73, 1.462, 19.533], [6.846, 8.929, 17.372], [0.951, 9.258, 19.726], [9.592, 5.328, 21.526], [9.588, 8.049, 21.34], [4.34, 5.651, 23.34], [6.183, 2.81, 18.994], [7.839, 9.463, 21.826], [6.091, 1.554, 22.912], [5.944, 6.436, 18.121], [2.445, 2.598, 19.191], [8.219, 0.122, 15.752], [8.79, 2.842, 14.807], [2.591, 1.554, 22.91], [9.725, 1.413, 17.483], [2.589, 5.33, 21.526], [3.609, 4.314, 15.744], [4.354, 8.76, 19.534], [7.936, 0.14, 17.891], [7.841, 0.405, 23.346], [9.592, 6.796, 22.92], [0.841, 8.091, 23.296], [6.092, 6.799, 22.922], [7.798, 9.396, 19.69], [7.836, 8.09, 23.298], [5.988, 1.226, 17.648], [6.916, 4.102, 14.74], [9.674, 6.612, 17.601], [0.949, 5.364, 16.049], [10.417, 7.859, 15.212], [4.275, 0.524, 16.286], [9.988, 3.354, 13.067], [5.22, 6.413, 11.075], [9.538, 4.137, 17.859], [5.444, 9.397, 15.058], [0.428, 6.143, 12.301], [0.904, 2.773, 14.879], [1.926, 3.874, 15.768], [9.976, 6.164, 15.396], [7.516, 8.696, 15.301], [1.319, 8.764, 15.71], [0.942, -0.006, 15.986], [4.599, 7.018, 15.814], [3.91, 1.796, 14.614], [10.161, 5.416, 13.741], [5.746, 5.44, 13.544]]}, "run_times": ["melt and quench of 2 cells with the learned potential PET-MAD, 64 runs (164 atoms): 3,528 to 5,524 s each on 4 vCPUs (AMD EPYC).", "r²SCAN relaxation, 128 runs (164 atoms): 132 to 892 s each on 16 vCPUs (AMD EPYC, Intel Xeon).", "HSE06 single point, 4 runs (164 atoms): 434 to 742 s each on 16 vCPUs (AMD EPYC, Intel Xeon)."]}